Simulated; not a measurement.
{"formula": "Ni4IrPd", "space_group": "P4/mmm", "property": "magnetic ground state among collinear orders", "method": {"name": "r²SCAN", "program": "dft", "known_error": "On metals of V to Ni other than oxides and halides in our tests, it told rightly whether a magnet has a net moment or is an antiferromagnet in 82 of 96, made strong magnets' net moments 14% too large on average, and gave moments to 13 of 22 that have no magnetic order. Its competing phases and elements may have used any of our builds. Put on one zero, their energies agreed within 0.13 meV per atom in nine of ten, but about one magnetic run in fifty ended in another state."}, "notes": ["The moments are spins alone, and a site's is that within a sphere whose radius is about 0.4 of its atom's shortest bond.", "A label such as Ni1 counts that element's sites, in the structure's order.", "The values with spin–orbit coupling rest on a further run, with no atom moved and the spins started along c. All the others leave it out.", "Moments that are too large can reverse the polarisation's sign, as they do in iron.", "In our tests r²SCAN made most magnetic metals' net moments too large, a few by over half. A weak moment can be several times too large, and even a large one may not be real."], "caution": "Some of these results are doubtful; see the notes after them.", "values": {"magnetic_order": "ferromagnetic", "kind_of_order_is_decided_in_this_method": true, "net_moment_μB_per_formula_unit": 3.96, "magnetisation_T": 0.64, "site_moments_μB": {"Ni1": 0.9, "Ni2": 0.81, "Ir": 0.56, "Pd": 0.26}, "spin_polarisation_at_fermi_level_percent": -59, "with_spin_orbit": {"sizes_of_spin_moments_μB": {"Ni": 0.83, "Ir": 0.54, "Pd": 0.22}, "net_spin_moment_μB_per_formula_unit": 3.79}, "without_it_on_the_same_k_points": {"sizes_of_spin_moments_μB": {"Ni": 0.85, "Ir": 0.65, "Pd": 0.21}, "net_spin_moment_μB_per_formula_unit": 3.98}, "list_of_orders": [{"order": "parallel spins", "energy_meV_per_magnetic_atom": 0}, {"order": "spins opposed in none of the Ni1–Ni2 pairs at 2.46 Å, none of the Ni2–Ni2 pairs at 2.62 Å, all at 3.62 Å and 1/5 of the Ni1–Ni1 pairs at 3.70 Å (no moment on Ir)", "energy_meV_per_magnetic_atom": 9.9}, {"order": "spins opposed in none of the Ni1–Ni2 pairs at 2.46 Å, none of the Ni2–Ni2 pairs at 2.62 Å, none at 3.62 Å and 1/5 of the Ni1–Ni1 pairs at 3.70 Å", "energy_meV_per_magnetic_atom": 10.9}]}, "structure": {"cell": {"a": 2.616, "c": 10.575}, "sites": [["Ni", "2g", 0, 0, 0.3249], ["Ni", "2h", 0.5, 0.5, 0.1711], ["Ir", "1a", 0, 0, 0], ["Pd", "1d", 0.5, 0.5, 0.5]], "relaxed_in": "r²SCAN", "starting_structure": "a calculated one from the Alexandria database"}, "ground_state": {"method": "r²SCAN", "program": "dft", "energy_above_hull_meV_per_atom": 69}, "notes_on_the_results": {"notes": ["By their coarse meshes of k-points, the list's energies can be several meV off.", "The polarisation is averaged over about 0.1 eV, and is negative since it favours the minority spin.", "This is the lowest state found from 27 collinear starts. The list's distances and energies, per Ni or Ir atom, are from rougher runs with fewer k-points, on the structure relaxed from parallel spins. With the two compared states relaxed and with the full k-points, the best other state lies 8.0 meV per Ni or Ir atom higher. The list leaves out further states, from +49 up."]}}